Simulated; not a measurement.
{"formula": "Rb4RuO4", "space_group": "I4/m", "property": "refractive index and optical absorption", "method": {"name": "r²SCAN by independent particles, moved to HSE06's gap, without excitons, local fields, phonons or spin–orbit coupling", "program": "dft", "known_error": "We have no test on magnets, and in our tests on 54 other crystals with direct gaps over 1.2 eV, it missed the refractive index measured below the gap by 3% on average."}, "notes": ["The onsets share the error of HSE06's gap. In our one test on a magnet of a 4d or 5d metal HSE06's gap was about 2 eV wider than the measured one, and in 44 magnetic insulators of 3d metals it missed by 0.7 eV on average.", "The remaining notes are on the crystal's structure and ground state.", "r²SCAN can choose the wrong magnetic order, or give one to a crystal that really has none."], "caution": "Some of these results are doubtful; see the notes after them.", "structure": {"cell": {"a": 8.136, "c": 5.655}, "sites": [["Rb", "8h", 0.2059, 0.4034, 0], ["Ru", "2a", 0, 0, 0], ["O", "8h", 0.0703, 0.7776, 0]], "relaxed_in": "r²SCAN", "starting_structure": "a calculated one from the Alexandria database"}, "values": {"refractive_index_at_long_wavelengths": 1.93, "electronic_permittivity": 3.71, "refractive_index_at_589_nm": 2.03, "refractive_index_at_589_nm_by_polarisation": {"across c": 2.13, "along c": 1.82}, "birefringence_at_long_wavelengths": 0.255, "birefringence_at_589_nm": 0.317, "abbe_number": null, "onset_of_direct_absorption_at_1_per_μm_eV": 2.21, "onset_above_band_gap_eV": 0.03, "onset_of_direct_absorption_at_10_per_μm_eV": 3.17, "direct_absorption_at_589_nm_per_μm": 0, "efficiency_of_an_ideal_solar_cell_0.5_μm_thick_by_direct_absorption_percent": 5.0}, "ground_state": {"method": "r²SCAN", "program": "dft", "energy_above_hull_meV_per_atom": 0, "magnetic_order": "antiferromagnetic"}, "notes_on_the_results": {"notes": ["Every transition is moved up by 1.35 eV, which makes the least direct gap 2.20 eV, as in HSE06. That is also its band gap, to within 0.02 eV.", "The transition across r²SCAN's least direct gap is forbidden or nearly so: its Kane energy 2|p|²/m is under 0.01 eV. The first transition at that point whose mean Kane energy is 1 eV or more lies 2.34 eV higher.", "Some polarisation reaches 1 per μm at 2.20 eV, and each has done so by 2.91 eV. But they don't all reach it at once until 3.62 eV. By axis, it is first reached at 2.21 eV across c and 2.22 eV along c.", "Up to 9 eV, the mean ε₂, smoothed by 0.1 eV, has peaks of 0.62 at 3.2 eV, 3.9 at 3.8 eV, 7.6 at 4.5 eV and 5.9 at 5.5 eV.", "The mean index rises by 0.0818 from 656 to 486 nm, for an Abbe number of 12.6, which doesn't count, since the crystal absorbs at or near those wavelengths.", "Sunlight (AM1.5G) offers 10.9 mA/cm² above the band gap of 2.19 eV, of which a film 500 nm thick on a mirror, with no reflection at its front, absorbs 2.9. With only the radiative loss of a perfect absorber with that gap, a film's efficiency would be 5.0%. That is as uncertain as the absorption near the edge.", "The shift exceeds the gap that it corrects, so the strength of the absorption near the edge is uncertain. Where that absorption is strong, the index is uncertain too, even at long wavelengths. In a magnet one shift for all transitions is crude, and those within an ion's own shell, which colour many such crystals, are missing.", "The order of its spins splits polarisations that the given structure makes alike, so the spread of the onsets is unsure, and the birefringence may owe something to that order.", "The remaining notes are on the crystal's structure and ground state.", "Without a U, the gap in r²SCAN of a compound with moments on an open d shell can be several times too narrow.", "The ground state leaves out spin–orbit coupling, which is strong on Ru, and can change or remove the moments, and with them the order and any gap."]}, "run_times": {"this_property": ["HSE06 single point with band energies (18 atoms, 24 k-points, bands at 8 k-points, spin-polarised): 1.7 min on 16 vCPUs (Intel Xeon).", "r²SCAN single point with independent-particle optics (18 atoms, 128 k-points, 32-point k-mesh for the optics, 158 bands, k·p interpolation between the k-points, spin-polarised): 81 s on 16 vCPUs (Intel Xeon).", "r²SCAN single point with independent-particle optics (18 atoms, 128 k-points, 1 k-point for the optics, 36 empty bands, spin-polarised): 1.9 min on 16 vCPUs (Intel Xeon).", "Together these used 78 vCPU-minutes."]}}